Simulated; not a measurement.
{"formula": "ScMgZn11", "space_group": "C2/m", "property": "plasma frequency and Fermi velocity", "method": {"name": "r²SCAN", "program": "The DFT code and BoltzTraP2 26.3.1", "known_error": "In our tests on 28 metals, its plasma frequencies missed the measured ones by 13% in the median and were mostly too high, most of all in the magnets Fe and FeSn, at 1.7 and 2.6 times the measured."}, "notes": ["BoltzTraP2 interpolated the bands from 826 irreducible k-points. The sums over the Fermi surface are at 300 K, without spin–orbit coupling. The plasma frequency is Drude's, unscreened. All electrons are taken to have one mean free path λ, which isn't calculated. Correlations that make electrons heavier are left out."], "structure": {"cell": {"a": 5.22, "b": 12.208, "c": 6.716, "beta": 112.34}, "sites": [["Sc", "2a", 0, 0, 0], ["Mg", "2c", 0, 0, 0.5], ["Zn", "2d", 0, 0.5, 0.5], ["Zn", "4e", 0.25, 0.25, 0], ["Zn", "8j", 0.0994, 0.3921, 0.2106], ["Zn", "8j", 0.1832, 0.179, 0.3472]], "relaxed_in": "r²SCAN", "starting_structure": "a calculated one from the Alexandria database"}, "values": {"plasma_frequency_eV": 5.21, "rms_fermi_velocity_1e5_m_per_s": 8.93, "resistivity_times_mean_free_path_1e-16_ohm_m2": 17.1, "lowest_plasma_frequency_eV": 4.48, "highest_plasma_frequency_eV": 6.28, "resistivity_times_mean_free_path_along_best_axis_1e-16_ohm_m2": 12.1, "resistivity_times_mean_free_path_along_worst_axis_1e-16_ohm_m2": 21.9}, "ground_state": {"method": "r²SCAN", "program": "dft", "energy_above_hull_meV_per_atom": 61, "magnetic_order": "none"}, "notes_on_the_results": {"notes": ["The plasma frequency is 6.28 eV at 2° from a, 4.69 at 2° from the normal to the ab plane and 4.48 along b, with a root mean square of 5.21. On their own k-mesh, these sums have 0.20 states per eV and atom at the Fermi level.", "The resistivity times λ is 12.1 × 10⁻¹⁶ Ω m² along a, 21.2 normal to the ab plane and 21.9 along b, with a harmonic mean of 17.1."]}, "run_times": {"this_property": ["r²SCAN single point with band energies, 5 runs (13 atoms, 240 k-points): from 15 s (bands at 124 k-points) to 27 s (bands at 826 k-points) on 16 vCPUs (AMD EPYC), summing to 1.9 min.", "BoltzTraP2, band interpolation and Boltzmann transport, 3 runs (13 atoms, 6 bands): from 12 s (124 irreducible k-points) to 18 s (826 irreducible k-points) on 4 vCPUs (AMD EPYC), summing to 45 s.", "Together these used 33 vCPU-minutes."]}}